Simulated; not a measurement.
{"formula": "LaCeSbBr2", "space_group": "P3m1", "property": "band gap", "method": {"name": "HSE06, without phonons or spin–orbit coupling", "program": "dft", "known_error": "In our tests HSE06 left no gap in two magnets that are measured to have one of about 1 eV or more."}, "notes": ["The calculation keeps the crystal's symmetry, so it could miss a gap that needs orbitals or charges to order, or atoms to pair.", "The remaining notes are on the crystal's structure and ground state.", "r²SCAN leaves the 4f electron of trivalent Ce at the Fermi level, which can make an insulator a metal. A partly filled 4f shell has several states in r²SCAN, and a calculation can end in one that is up to 0.1 eV per atom above the lowest.", "Without a U, r²SCAN+rVV10 can turn an insulating oxide or halide with moments into a metal.", "r²SCAN+rVV10 can give a metal moments that are too large, or that the real one lacks, and can choose the wrong order."], "caution": "The crystal's structure or ground state is in some doubt; see the notes after the results.", "values": {"band_gap_eV": 0.0}, "structure": {"cell": {"a": 4.462, "c": 9.957}, "sites": [["La", "1a", 0, 0, 0], ["Ce", "1b", "1/3", "2/3", 0.3672], ["Sb", "1c", "2/3", "1/3", 0.1853], ["Br", "1a", 0, 0, 0.5368], ["Br", "1b", "1/3", "2/3", 0.8256]], "relaxed_in": "r²SCAN+rVV10", "starting_structure": "a calculated one from the Open Quantum Materials Database"}, "ground_state": {"method": "r²SCAN+rVV10", "program": "dft", "energy_above_hull_meV_per_atom": 14, "band_gap_eV": 0.0, "band_gap_with_spin_orbit_eV": 0.0, "magnetic_order": "ferromagnetic", "kind_of_order_is_decided_in_this_method": false}, "notes_on_the_results": {"notes": ["Neither spin has a gap at the Fermi level in HSE06.", "The remaining notes are on the crystal's structure and ground state.", "The crystal's relaxation moved far from the starting structure.", "The magnetic order is undecided, since the lowest states are too close to rank with confidence."]}, "run_times": {"this_property": ["HSE06 single point with band energies, 2 runs (5 atoms, 108 k-points, bands at 7 k-points, spin-polarised): 3.5 to 4.3 min each on 16 vCPUs (Intel Xeon).", "PBEsol+U single point, 4 runs (5 atoms, 36 k-points, spin-polarised): 8 s to 2.7 min each on 4 vCPUs (Intel Xeon), summing to 5.0 min.", "PBEsol+U search for the lowest filling of the orbitals (5 atoms, 36 k-points, spin-polarised, light settings): 15 s on 4 vCPUs (Intel Xeon).", "Together these used 2.4 vCPU-hours."]}}